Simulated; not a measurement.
{"formula": "NbPt2Zn", "space_group": "P4/mmm", "property": "surface energy and work function", "of": {"face": "(0 0 1)", "terminations": ["Zn, with Pt at 1.78 Å beneath it as cut", "Pt, with Nb at 1.97 Å beneath it as cut"]}, "method": {"name": "r²SCAN on a slab", "program": "dft", "known_error": "In our r²SCAN tests, work functions were 0.2 eV too low on average and up to 0.7 (37 faces of 16 crystals), and five elements' mean surface energies within 21% of measurement; compounds' are untested."}, "notes": ["The surface stress is rough: in our test on one face of a metal, it went from 0.8 to 1.9 N/m with the mesh and the thickness.", "The cut breaks 49.5 Pt–Zn (2.68 Å) bonds per nm², for the two new faces together.", "The slab's two sides differ, so its energy and stress are their means, and any pair of numbers is in the order of the terminations.", "The slab is bare and stoichiometric. A learned potential (PET-OMat) chose its cut and starting positions, from which r²SCAN relaxed it, with its middle held. A reconstruction may have been missed, and no other thickness was tried.", "The values leave out spin–orbit coupling."], "values": {"mean_surface_energy_J_per_m2": 1.69, "work_function_eV": [3.57, 4.49], "mean_tensile_surface_stress_averaged_over_directions_N_per_m": 1.0, "outer_atoms_move_out_from_slab_middle_A": [{"Zn": -0.06}, {"Pt": -0.12}]}, "structure": {"cell": {"a": 2.842, "c": 7.508}, "sites": [["Nb", "1a", 0, 0, 0], ["Pt", "2h", 0.5, 0.5, 0.263], ["Zn", "1b", 0, 0, 0.5]], "relaxed_in": "r²SCAN", "starting_structure": "a calculated one from the Open Quantum Materials Database", "slab": {"atoms": 8, "thickness_A": 15.0, "surface_cell": {"a": 2.84, "b": 2.84, "gamma": 90.0}}}, "ground_state": {"method": "r²SCAN", "program": "dft", "energy_above_hull_meV_per_atom": 0, "magnetic_order": "none"}, "notes_on_the_results": {"notes": ["Another cut of this face gives 1.77 J/m²."]}, "run_times": {"this_property": ["The learned potential PET-OMat, first guess at the structure, which DFT may not use (4 atoms): 11 s on 4 vCPUs (AMD EPYC).", "The learned potential PET-OMat, screening and relaxations of candidate slabs, 3 runs (at most 112 atoms): from 28 s (1 face) to 92 s (14 faces) on 16 vCPUs (AMD EPYC), summing to 2.6 min.", "r²SCAN relaxation in a fixed cell (8 atoms, 169 k-points, cell with vacuum, 4 steps): 29 s on 4 vCPUs (Intel Xeon).", "r²SCAN relaxation in a fixed cell, 5 runs (cell with vacuum): from 14 s (16 atoms, 91 k-points, 5 steps) to 2.1 min (48 atoms, 39 k-points, 8 steps) on 16 vCPUs, summing to 5.1 min.", "r²SCAN single point, 5 runs: from 23 s (4 atoms, 3,249 k-points) to 93 s (8 atoms, 1,900 k-points) on 4 vCPUs (Intel Xeon), summing to 4.0 min.", "r²SCAN single point, 6 runs: from 16 s (8 atoms, 1,710 k-points) to 2.2 min (48 atoms, 76 k-points, cell with vacuum) on 16 vCPUs, summing to 5.2 min.", "Together these used 3.7 vCPU-hours.", "These runs were for 6 cuts of its faces together."]}}